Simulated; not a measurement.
{"formula": "V3Rh", "space_group": "Pm-3n", "property": "lattice thermal conductivity", "of": {"temperature_K": 600}, "method": {"name": "the phonons' Boltzmann equation with three-phonon, four-phonon and isotope scattering but none by electrons, and wave-like tunnelling between branches, on forces from r²SCAN", "program": "The DFT code, phono3py 4.13 and FourPhonon 1.3, with our own scripts for the force constants", "known_error": "In our test on six metals, against the lattice's part in published calculations that have the electrons' scattering, three came within 15% and three were about 2 to 4 times too high, and four carbides and nitrides that we checked for their high values were 4 to 9 times too high."}, "notes": ["The conductivity is a mean over directions, for the perfect lattice as it is at 0 K, whether or not that survives to this temperature.", "The force constants were fitted to the forces in 62 randomly displaced supercells, without the long-range forces of Born charges, which need a gap.", "In r²SCAN the crystal has no gap, or one of under 0.1 eV. Heat that electrons carry, which is most of a good metal's, is left out, and so is their scattering of phonons. In our test, InAs, InSb and black phosphorus, whose calculated gaps are under 0.1 eV, came within 13% of their measured conductivities. Cu, TiC and θ-TaN came within 15% of the lattice's part in published calculations that have that scattering, but W was 4 times as high. Al was about 2 to 3.5 times as high as published even without it.", "The strongest bonds set the cubic forces' share, which says little of a loosely held atom.", "The carriers' medians are weighted by the heat that each mode carries, and that of the free path needn't be the product of the other two. These medians follow whichever modes still carry the heat, so more scattering can raise them.", "Branches are counted from the lowest at each wavevector.", "The phonons' mesh has 1,331 wavevectors, and a listed mode's share of the heat is that of all its equivalent wavevectors together. The modes nearest Γ also stand for the longer waves that the mesh misses, so their shares, and those of the lowest frequencies, depend on the mesh.", "Tunnelling between branches is in the conductivity, and is left out of the shares of the heat and of the medians. Tunnelling isn't calculated again for any figure in grains, with one isotope or without four-phonon scattering.", "The grains' walls are taken to scatter every phonon.", "The heat capacity and the diffusivity too are the vibrations' alone.", "The supercells' electrons are smeared by 0.2 eV, which weakens any anomaly that comes from the Fermi surface.", "Wavevectors q are in the reciprocal axes of the conventional cell."], "caution": "Some of these results are doubtful; see the notes after them.", "values": {"conductivity_W_per_m_K": 27, "isotopically_pure_conductivity_W_per_m_K": 27, "conductivity_in_100_nm_grains_W_per_m_K": 19, "lattice_thermal_diffusivity_mm2_per_s": 9.1, "isochoric_heat_capacity_MJ_per_m3_K": 3.02, "heat_carriers": {"median_free_path_nm": 28, "median_speed_km_per_s": 2.5, "median_lifetime_ps": 13, "percent_of_heat_capacity_that_carries_half_the_heat": 7.6}, "frequency_below_which_heat_is_carried_cm-1": {"50%": 137, "90%": 248}, "percent_of_heat_by_frequency_cm-1": {"0 to 50": 14, "50 to 100": 18, "100 to 150": 25, "150 to 200": 15, "200 to 250": 18, "250 to 300": 9, "over 300": 1}, "percent_of_heat_by_branch": {"1": 20, "2": 16, "3": 18, "4": 5, "5": 2, "6": 2, "7 to 24": 38}, "modes_that_carry_the_most_heat": [{"branch": 3, "at": "q = (1/11, 1/11, 0)", "equivalent_wavevectors": 12, "frequency_cm-1": 61, "speed_km_per_s": 6.6, "lifetime_ps": 30, "percent_of_heat": 2.7}, {"branch": 3, "at": "q = (1/11, 0, 0)", "equivalent_wavevectors": 6, "frequency_cm-1": 46, "speed_km_per_s": 7.2, "lifetime_ps": 43, "percent_of_heat": 2.6}, {"branch": 1, "at": "q = (1/11, 0, 0)", "equivalent_wavevectors": 6, "frequency_cm-1": 22, "speed_km_per_s": 3.4, "lifetime_ps": 180, "percent_of_heat": 2.5}, {"branch": 2, "at": "q = (1/11, 0, 0)", "equivalent_wavevectors": 6, "frequency_cm-1": 22, "speed_km_per_s": 3.4, "lifetime_ps": 180, "percent_of_heat": 2.5}, {"branch": 1, "at": "q = (1/11, 1/11, 0)", "equivalent_wavevectors": 12, "frequency_cm-1": 30, "speed_km_per_s": 3.3, "lifetime_ps": 90, "percent_of_heat": 2.0}, {"branch": 3, "at": "q = (2/11, 1/11, 1/11)", "equivalent_wavevectors": 24, "frequency_cm-1": 103, "speed_km_per_s": 6.0, "lifetime_ps": 15, "percent_of_heat": 1.8}, {"branch": 3, "at": "q = (2/11, 1/11, 0)", "equivalent_wavevectors": 24, "frequency_cm-1": 97, "speed_km_per_s": 6.4, "lifetime_ps": 13, "percent_of_heat": 1.7}, {"branch": 1, "at": "q = (2/11, 1/11, 0)", "equivalent_wavevectors": 24, "frequency_cm-1": 48, "speed_km_per_s": 3.3, "lifetime_ps": 42, "percent_of_heat": 1.5}], "heat_capacity_weighted_anharmonic_linewidth_percent_of_frequency": 0.33, "cubic_forces_at_classical_thermal_displacements_percent_of_harmonic": 14, "four_phonon_percent_of_heat_carrying_phonons_scattering": 15, "tunnelling_percent_of_conductivity": 1}, "structure": {"cell": {"a": 4.747}, "sites": [["V", "6c", 0.25, 0, 0.5], ["Rh", "2a", 0, 0, 0]], "relaxed_in": "r²SCAN", "starting_structure": "a measured one from the Crystallography Open Database"}, "ground_state": {"method": "r²SCAN", "program": "dft", "energy_above_hull_meV_per_atom": 0, "magnetic_order": "none"}, "notes_on_the_results": {"notes": ["Its phonons live so long that scattering by electrons, which is left out, may well dominate. So the conductivity may be several times too high, and fall too fast with temperature.", "The conductivity would be 26% higher without four-phonon scattering, and 5% lower in the relaxation-time approximation.", "Our own correction for the longest sound waves, which phono3py's mesh samples poorly, gives 6% of the conductivity.", "A separate calculation of its harmonic spectrum, by frozen waves, found no imaginary mode at its own wavevectors."]}, "run_times": {"this_property": ["Drawing of randomly displaced supercells: 1 s on 4 vCPUs (Intel Xeon).", "r²SCAN single point, 66 runs: from 12 s (24 atoms, 48 k-points) to 3.2 min (40 atoms, 128 k-points) on 16 vCPUs, summing to 45 min.", "phono3py and FourPhonon, phonon Boltzmann transport with three-phonon scattering and randomly sampled four-phonon processes, after a fit of force constants to given forces (8 atoms, 1,331 three-phonon q-points): 58 s on 16 vCPUs (AMD EPYC).", "Together these used 12 vCPU-hours."]}}